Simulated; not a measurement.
{"formula": "YTa2Fe2", "space_group": "I4/mmm", "property": "altermagnetism and spin splitting", "method": {"name": "r²SCAN", "program": "dft", "known_error": "Its classing of a given order agreed with a second analysis for all 137 antiferromagnets in our tests, so it is as sure as the calculated order and structure."}, "notes": ["The values leave out spin–orbit coupling.", "The remaining notes are on the crystal's structure and ground state.", "r²SCAN puts the magnetic metals Cr, Fe and Co too low in energy beside many of their compounds, so one that has been made can seem unstable, most of all where that element is among its competing phases.", "r²SCAN can give a metal moments that are too large, or that the real one lacks, and can choose the wrong order."], "structure": {"cell": {"a": 4.229, "c": 10.011}, "sites": [["Y", "2a", 0, 0, 0], ["Ta", "4d", 0, 0.5, 0.25], ["Fe", "4e", 0, 0, 0.3878]], "relaxed_in": "r²SCAN", "starting_structure": "a calculated one from the Alexandria database"}, "values": {"is_altermagnet": false, "largest_spin_moment_within_a_sphere_μB": 1.24}, "ground_state": {"method": "r²SCAN", "program": "dft", "energy_above_hull_meV_per_atom": 196, "magnetic_order": "antiferromagnetic"}, "notes_on_the_results": {"notes": ["In the calculated order, spins are opposed in all of the Fe–Fe pairs at 2.25 Å. The real crystal's pattern can be another.", "It isn't an altermagnet, since an inversion takes one spin's atoms to the other's, which makes the two spins' bands the same at every k-point. None of the orders that were searched is one."]}}